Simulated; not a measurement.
{"formula": "Eu3SbO7", "space_group": "Cmcm", "property": "Mössbauer parameters", "of": {"nucleus": "151Eu"}, "method": {"name": "r²SCAN", "program": "dft", "known_error": "In our tests its isomer shifts missed 26 measured ones by 1.3 mm/s on average, of a range of 14."}, "notes": ["The parameters are for atoms at rest. Velocities are for the γ ray of 21.54 keV. The coupling is eQVzz, for the ground level's tabulated quadrupole moment Q of +903 mb (Stone, IAEA, INDC(NDS)-0833, 2021). A site's number counts its element's sites in the structure's order.", "The isomer shift is against EuF₃, from the density at the nucleus by a straight line that is fitted to the measured shifts of 26 sites. It spreads the shifts of Eu(II) about half as widely again as they are measured. For Eu(III) it has held only in oxides and a fluoride. Beside Cl and Br, r²SCAN left that ion partly divalent, and its shift 4 mm/s too low. We haven't compared this nucleus's calculated couplings with measured ones.", "Spin–orbit coupling is left out, which can move the gradients at and beside Eu and Sb. In our tests it moved some heavy elements' by next to nothing, and Bi's in Bi₂Se₃ by over half.", "The gradients are those of the magnetic state, whose order, uneven filling of the orbitals or slight distortion can give a site a gradient or an asymmetry that the structure's symmetry forbids.", "The line was fitted to shifts from −13.6 to +0.8 mm/s, so one outside that range may be further off.", "The remaining notes are on the crystal's structure and ground state.", "r²SCAN puts Eu's filled 4f levels too high, which narrows the gap of a compound of divalent Eu or closes it, and its volume can be 5% too small. It also binds trivalent Eu too weakly, by about 0.6 eV for each Eu atom beyond its usual error, in our test against measurement.", "Beside the open 4f shell of trivalent Ce, Eu or Yb, the gap in r²SCAN usually opens at the 4f levels, and was 4 to 8 times too narrow in our tests on five oxides.", "r²SCAN can choose the wrong magnetic order, or give one to a crystal that really has none."], "caution": "The crystal's structure or ground state is in some doubt; see the notes after the results.", "structure": {"cell": {"a": 7.468, "b": 10.716, "c": 7.624}, "sites": [["Eu", "4a", 0, 0, 0], ["Eu", "8g", 0.236, 0.2654, 0.25], ["Sb", "4b", 0, 0.5, 0], ["O", "4c", 0, 0.1362, 0.25], ["O", "4c", 0, 0.438, 0.25], ["O", "4c", 0, 0.8717, 0.25], ["O", "16h", 0.1947, 0.3768, 0.528]], "relaxed_in": "r²SCAN", "starting_structure": "a calculated one from the Materials Project"}, "values": {"sites": {"Eu1": {"isomer_shift_mm_per_s": -0.3, "quadrupole_coupling_mm_per_s": null}, "Eu2": {"isomer_shift_mm_per_s": 1.9, "quadrupole_coupling_mm_per_s": null}}, "mean_isomer_shift_mm_per_s": 1.1}, "ground_state": {"method": "r²SCAN", "program": "dft", "energy_above_hull_meV_per_atom": 0, "magnetic_order": "ferromagnetic"}, "notes_on_the_results": {"notes": ["At Eu1 the calculation gives a quadrupole coupling eQVzz of −19.01 mm/s, from Vzz = −15.1 at 28° to its shortest bond (to O) and η = 0.37, with Vzz in 10²¹ V/m².", "At Eu2 the calculation gives a quadrupole coupling eQVzz of +13.94 mm/s, from Vzz = +11.1 at 64° to its shortest bond (to O) and η = 0.59, with Vzz in 10²¹ V/m².", "No quadrupole coupling is given as a value, since the f shell isn't half full, and this calculation can't be relied on for which of its orbitals are filled.", "No hyperfine field is given, since in our tests at Eu and Gd its contact part was 3 to 8 times the whole measured field.", "The remaining notes are on the crystal's structure and ground state.", "Its Eu has a moment of about 6 μB, which marks it as trivalent, or nearly so. The real trivalent ion has no moment in its ground state, since its orbital moment, which is left out here, cancels its spin. r²SCAN also puts its one empty majority-spin 4f level at or just above the Fermi level, which closes any real gap or makes it far too narrow."]}, "run_times": {"this_property": ["r²SCAN single point with electric field gradients (22 atoms, 192 k-points, spin-polarised): 92 s on 16 vCPUs (AMD EPYC)."]}}